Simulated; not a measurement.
{"formula": "SrBe2N2", "space_group": "I4/mcm", "property": "elastic stiffness", "method": {"name": "r²SCAN, from the stresses under strains of about 1% with the atoms relaxed, at 0 K", "program": "dft", "known_error": "In our tests of r²SCAN on semiconductors and insulators without moments, the bulk modulus was typically 6% from the measured one (167 crystals), and the shear modulus 4%, mostly too high (57)."}, "notes": ["The constants are the independent ones, in Voigt's notation, with x along a and y in the plane of a and b.", "The first three moduli are a polycrystal's, as Hill's means of Reuss's and Voigt's bounds, and they give the sound speeds and the Debye temperature. The hydrostatic bulk modulus is a single crystal's, in the limit of zero pressure. The minimum conductivity is Cahill's estimate of what vibrations alone would carry in the same solid fully disordered, at high temperature, and isn't the crystal's.", "An elastically stable crystal can still have unstable vibrations.", "The remaining notes are on the crystal's structure and ground state.", "The gap in r²SCAN is typically 20 to 30% too narrow, by our tests."], "values": {"bulk_modulus_GPa": 113, "shear_modulus_GPa": 75.1, "young_modulus_GPa": 184, "poisson_ratio": 0.23, "elastically_stable": true, "elastic_constants_GPa": {"C11": 286, "C12": 163, "C13": 29.3, "C33": 135, "C44": 47.5, "C66": 171}, "density_g_per_cm3": 3.75, "hydrostatic_bulk_modulus_GPa": 97.7, "bulk_modulus_bounds_GPa": [97.7, 128], "shear_modulus_bounds_GPa": [64.7, 85.5], "universal_anisotropy_index": 1.9, "bulk_over_shear_modulus": 1.5, "young_moduli_along_x_y_z_GPa": [192, 192, 131], "linear_compressibilities_along_x_y_z_per_TPa": [1.8, 1.8, 6.64], "longitudinal_sound_speed_km_per_s": 7.54, "transverse_sound_speed_km_per_s": 4.48, "mean_sound_speed_km_per_s": 4.96, "debye_temperature_K": 647, "minimum_lattice_thermal_conductivity_W_per_m_K": 1.8}, "structure": {"cell": {"a": 5.598, "c": 7.564}, "sites": [["Sr", "4a", 0, 0, 0.25], ["Be", "8h", 0.127, 0.627, 0], ["N", "8h", 0.3321, 0.8321, 0]], "relaxed_in": "r²SCAN", "starting_structure": "a measured one from the Crystallography Open Database"}, "ground_state": {"method": "r²SCAN", "program": "dft", "energy_above_hull_meV_per_atom": 0, "magnetic_order": "none"}, "run_times": {"this_property": ["r²SCAN relaxation in a fixed cell for the elastic constants, 2 runs (10 atoms, 144 k-points, 5 steps): 5 s each on 16 vCPUs (AMD EPYC).", "r²SCAN relaxation in a fixed cell for the elastic constants, 3 runs (10 atoms, 144 k-points): from 4 s (1 step) to 10 s (4 steps) on 4 vCPUs, summing to 20 s.", "Together these used 4.0 vCPU-minutes."]}}